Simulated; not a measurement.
{"formula": "LaFeC", "space_group": "Fmmm", "property": "Bader charges", "method": {"name": "r²SCAN+rVV10, with Bader's analysis of the density", "program": "our DFT code", "known_error": "In our tests on over 100 crystals, our DFT code's and VASP's mean charges of an element differed by 0.01 e in the median, and by about 0.3 e at most, in perchlorates, where our DFT code's match a calculation with all the electrons."}, "notes": ["A Bader charge is not an oxidation state: in a salt it's usually smaller, and in an alloy it also counts how the atoms share the space.", "Our own script averages the atoms' charges, and gives any maximum of the density on a bond between two like atoms of a non-metal or metalloid to those atoms.", "Electrons between the atoms, as in an electride, count as an atom's unless the density has a maximum there.", "The remaining notes are on the crystal's structure and ground state.", "r²SCAN puts the magnetic metals Cr, Fe and Co too low in energy beside many of their compounds, so one that has been made can seem unstable, most of all where that element is among its competing phases.", "r²SCAN+rVV10 can give a metal moments that are too large, or that the real one lacks, and can choose the wrong order."], "caution": "The crystal's structure or ground state is in some doubt; see the notes after the results.", "values": {"mean_charges_e": {"La": 0.95, "Fe": 0.52, "C": -1.47}, "mean_basin_volumes_Å3": {"La": 28.8, "Fe": 9.1, "C": 12.4}}, "structure": {"cell": {"a": 4.74, "b": 4.857, "c": 17.499}, "sites": [["La", "8i", 0, 0, 0.1072], ["Fe", "8f", 0.25, 0.25, 0.25], ["C", "8i", 0, 0, 0.3096]], "relaxed_in": "r²SCAN+rVV10", "starting_structure": "a guess, made by putting other elements into another crystal's structure, and relaxing or resizing it with learned potentials"}, "ground_state": {"method": "r²SCAN+rVV10", "program": "our DFT code", "energy_above_hull_meV_per_atom": 104, "magnetic_order": "antiferromagnetic"}, "notes_on_the_results": {"notes": ["The remaining notes are on the crystal's structure and ground state.", "The crystal's relaxation moved far from the starting structure.", "The crystal's relaxation began in space group C2/m with 6 atoms in the primitive cell, and ended within 0.03 Å of the higher symmetry of space group Fmmm.", "The crystal's strongest bonds, judged by their lengths, formed layers before its relaxation, and now form a three-dimensional network.", "Another structure of this formula, one from Alexandria in space group C2/m, lies 15 meV per atom below the crystal."]}, "run_times": {"this_property": ["Our DFT code, r²SCAN+rVV10 single point with Bader charges (12 atoms, 450 k-points, spin-polarised): 52 s on 16 vCPUs (AMD EPYC)."]}}